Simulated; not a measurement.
{"formula": "HfAuZn4", "space_group": "P6/mmm", "property": "relaxed structure and formation energy", "method": {"name": "r²SCAN", "program": "dft", "known_error": "On alloys and other crystals with few anions or none in our tests, it missed measured formation enthalpies by 0.05 eV per atom and volumes by 1.5% on average. Its competing phases and elements may have used any of our builds. Put on one zero, their energies agreed within 0.13 meV per atom in nine of ten, but about one magnetic run in fifty ended in another state."}, "notes": ["A learned potential took the relaxation's first steps, and DFT finished it. No distortion of lower symmetry was looked for, except any that an order of spins or orbitals brings, so the crystal may be unstable against one.", "The values with spin–orbit coupling rest on a further run, with no atom moved. All the others leave it out.", "The hull is built from a list of measured and predicted phases of these elements, in the same method. Most of those were relaxed by a learned potential and then loosely by DFT, which in a few left the potential's cell as it was.", "In our tests the cohesive energies of 22 transition metals missed by 0.4 eV per atom on average, and a compound carries its elements' errors in proportion.", "The states at the Fermi level are averaged over about 0.1 eV.", "The formation energy is relative to hcp Hf, fcc Au and hcp Zn.", "Our list of phases has no other structure of this formula, so none was compared."], "values": {"formation_energy_eV_per_atom": -0.242, "energy_above_hull_meV_per_atom": 28, "cohesive_energy_eV_per_atom": 2.85, "band_gap_eV": 0.0, "states_at_fermi_level_per_eV_per_atom": 0.35, "unenhanced_sommerfeld_coefficient_mJ_per_K2_per_mol_of_atoms": 0.82, "density_g_per_cm3": 11.19, "volume_Å3_per_atom": 15.76, "magnetic_order": "none", "formation_energy_with_spin_orbit_eV_per_atom": -0.247, "band_gap_with_spin_orbit_eV": 0.0, "states_at_fermi_level_with_spin_orbit_per_eV_per_atom": 0.35, "dimensions_of_bonding": 3, "is_polar": false, "nearest_neighbours_Å": {"Zn–Zn": 2.48, "Au–Zn": 2.88, "Hf–Zn": 2.89}, "neighbours": {"Hf": "12 Zn at 2.89 Å and 2 Au at 2.95 Å", "Au": "12 Zn at 2.88 Å and 2 Hf at 2.95 Å", "Zn": "5 Zn (3 at 2.48, 1 at 2.94 and 1 at 2.97 Å), 3 Au at 2.88 Å and 3 Hf at 2.89 Å"}, "lowest_mixture_of_other_formulas": [{"formula": "Hf5Zn39", "space_group": "C2/m", "share_of_atoms": 0.449, "formation_energy_eV_per_atom": -0.155, "structure_is_by_analogy": true}, {"formula": "HfAuZn", "space_group": "P-62m", "share_of_atoms": 0.347, "formation_energy_eV_per_atom": -0.469, "structure_is_from": "OQMD"}, {"formula": "AuZn3", "space_group": "Pm-3n", "share_of_atoms": 0.204, "formation_energy_eV_per_atom": -0.18, "structure_is_from": "the Materials Project"}], "energy_above_that_mixture_meV_per_atom": 28}, "structure": {"cell": {"a": 4.299, "c": 5.907}, "sites": [["Hf", "1a", 0, 0, 0], ["Au", "1b", 0, 0, 0.5], ["Zn", "4h", "1/3", "2/3", 0.2511]], "relaxed_in": "r²SCAN", "before_relaxation": {"source": "a calculated one from the Alexandria database", "space_group": "P6/mmm", "cell": {"a": 4.347, "c": 5.967}, "sites": [["Hf", "1a", 0, 0, 0], ["Au", "1b", 0, 0, 0.5], ["Zn", "4h", "1/3", "2/3", 0.2511]]}}, "notes_on_the_results": {"notes": ["No lower state came from starting with parallel or opposed spins."]}, "run_times": {"relaxation_and_ground_state": ["The learned potential PET-MAD, first guess at the structure, which DFT may not use (6 atoms): 12 s on 4 vCPUs (AMD EPYC).", "r²SCAN single point, 9 runs: from 6 s (6 atoms, 384 k-points, light settings) to 32 s (12 atoms, 192 k-points, spin-polarised, light settings) on 4 vCPUs (AMD EPYC), summing to 2.1 min.", "r²SCAN relaxation (6 atoms, 567 k-points, 6 steps): 16 s on 4 vCPUs (AMD EPYC).", "r²SCAN relaxation (6 atoms, 1,296 k-points, 4 steps): 8 s on 16 vCPUs (AMD EPYC).", "r²SCAN single point with band energies (6 atoms, 567 k-points, bands at 182 k-points): 13 s on 4 vCPUs (AMD EPYC).", "r²SCAN single point with density of states (6 atoms, 245 k-points, 1,960-point k-mesh for the density of states): 13 s on 4 vCPUs (AMD EPYC).", "r²SCAN+SOC single point with density of states (6 atoms, 245 k-points, 1,960-point k-mesh for the density of states): 12 s on 16 vCPUs (AMD EPYC).", "Together these used 17 vCPU-minutes."]}}